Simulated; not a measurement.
{"formula": "PtSi", "space_group": "R-3m", "property": "orbital make-up of the electronic states", "method": {"name": "r²SCAN, with Löwdin's projections of the states", "program": "our DFT code", "known_error": "In our tests on 61 crystals, our DFT code and VASP agreed within 0.05 eV on a centre and 1 point on a share nine times in ten, but another choice of orbitals often changes a share by 10 to 60% of itself, and typically moves a centre by 0.1 eV, or by 0.3 for an early metal's d and 0.7 for a metal's p."}, "notes": ["Our DFT code projects the states on free atoms' orbitals, made orthogonal by Löwdin's method, and our own script averages over energy, so counts and shares are approximate.", "A shell's centre is the mean energy of the middle 80% of its filled states, over all its element's atoms, and its marks are the means around their 10% and 90% points. Its count includes its share of the bonds, so a formally empty shell has one too.", "Energies are from the Fermi level, and states are counted down to −12 eV, or −17 for Si 3p. A shell may have gaps between its marks, so its centre is a mean and needn't be a level. Weight in a distant band can pull a mark far out, and the centre too.", "Densities of states are of both spins, and are converged to about 5%, except beside narrow peaks and in dips. Those at the Fermi level are averaged over about 0.1 eV, so beside a steep edge they take in its tail.", "The rest of the states lies in shells that aren't named, such as most elements' outer s, or in no orbital, as between the atoms. Most metals' empty p shells aren't projected on, so their neighbours' counts and shares take in part of that weight.", "These states are calculated without spin–orbit coupling, which would split Pt 5d."], "structure": {"cell": {"a": 3.879, "c": 14.887}, "sites": [["Pt", "6c", 0, 0, 0.2255], ["Si", "6c", 0, 0, 0.3875]], "relaxed_in": "r²SCAN", "starting_structure": "a calculated one from the Alexandria database"}, "values": {"filled_shells": {"Pt 5d": {"electrons_per_atom": 8.9, "centre_eV": -4.56, "lower_mark_eV": -6.9, "upper_mark_eV": -2.7}, "Si 3p": {"electrons_per_atom": 2.6, "centre_eV": -4.82, "lower_mark_eV": -8.8, "upper_mark_eV": -0.9}}, "states_at_the_fermi_level_per_eV_per_atom": 0.28, "mean_states_per_eV_per_atom_in_ranges_from_the_fermi_level": {"−1.5 to 0 eV": 0.36, "−0.3 to 0 eV": 0.3, "0 to 0.3 eV": 0.27, "0 to 1.5 eV": 0.27}, "shares_at_the_fermi_level_percent": {"Si 3p": 46, "Pt 5d": 28, "the rest": 26}, "states_at_the_fermi_level_per_eV_per_atom_of_its_element": {"Pt 5d": 0.16, "Si 3p": 0.26}}, "ground_state": {"method": "r²SCAN", "program": "our DFT code", "energy_above_hull_meV_per_atom": 61, "magnetic_order": "none"}, "notes_on_the_results": {"notes": ["Within 1.5 eV of the Fermi level the density of states, per eV and atom and averaged over about 0.1 eV, is highest (0.43) at −1.00 eV. Within 1.5 eV of the Fermi level it is lowest (0.23) at +0.70 eV.", "The remaining notes are on the crystal's structure and ground state.", "The crystal's relaxation began in space group C2/m with 4 atoms in the primitive cell, and ended within 0.03 Å of the higher symmetry of space group R-3m.", "The crystal lies 61 meV per atom above another structure of this formula, a measured one (COD 2106969) in space group Pnma."]}, "run_times": {"this_property": ["Our DFT code, r²SCAN single point with density of states (4 atoms, 11×11×11 k-mesh, 20×20×20 k-mesh for the density of states): 13 s on 16 vCPUs (AMD EPYC)."]}}